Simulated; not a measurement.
{"formula": "CsRbHgF6", "space_group": "P3m1", "property": "Bader charges", "method": {"name": "r²SCAN, with Bader's analysis of the density", "program": "our DFT code", "known_error": "In our tests on over 100 crystals, our DFT code's and VASP's mean charges of an element differed by 0.01 e in the median, and by about 0.3 e at most, in perchlorates, where our DFT code's match a calculation with all the electrons."}, "notes": ["A Bader charge is not an oxidation state: in a salt it's usually smaller, and in an alloy it also counts how the atoms share the space.", "Our own script averages the atoms' charges, and gives any maximum of the density on a bond between two like atoms of a non-metal or metalloid to those atoms.", "The values leave out spin–orbit coupling.", "The remaining notes are on the crystal's structure and ground state.", "The gap of a halide in r²SCAN is typically 25 to 35% too narrow, by our tests.", "r²SCAN can choose the wrong magnetic order, or give one to a crystal that really has none."], "structure": {"cell": {"a": 6.241, "c": 4.905}, "sites": [["Cs", "1a", 0, 0, 0], ["Rb", "1b", "1/3", "2/3", 0.4285], ["Hg", "1c", "2/3", "1/3", 0.7125], ["F", "3d", 0.5017, 0.4983, 0.9326], ["F", "3d", 0.828, 0.172, 0.4818]], "relaxed_in": "r²SCAN", "starting_structure": "a calculated one from the Alexandria database"}, "values": {"mean_charges_e": {"Cs": 0.95, "Rb": 0.93, "Hg": 1.78, "F": -0.61}, "mean_basin_volumes_Å3": {"Cs": 31.6, "Rb": 25.8, "Hg": 14.1, "F": 15.7}}, "ground_state": {"method": "r²SCAN", "program": "our DFT code", "energy_above_hull_meV_per_atom": 2, "magnetic_order": "antiferromagnetic"}, "run_times": {"this_property": ["Our DFT code, r²SCAN single point with Bader charges (18 atoms, 144 k-points, spin-polarised): 72 s on 16 vCPUs (Intel Xeon)."]}}